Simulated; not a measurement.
{"formula": "Ag5Au2Bi", "space_group": "Immm", "property": "orbital make-up of the electronic states", "method": {"name": "r²SCAN, with Löwdin's projections of the states", "program": "our DFT code", "known_error": "In our tests on 61 crystals, our DFT code and VASP agreed within 0.05 eV on a centre and 1 point on a share nine times in ten, but another choice of orbitals often changes a share by 10 to 60% of itself, and typically moves a centre by 0.1 eV, or by 0.3 for an early metal's d and 0.7 for a metal's p."}, "notes": ["Our DFT code projects the states on free atoms' orbitals, made orthogonal by Löwdin's method, and our own script averages over energy, so counts and shares are approximate.", "A shell's centre is the mean energy of the middle 80% of its filled states, over all its element's atoms, and its marks are the means around their 10% and 90% points. Its count includes its share of the bonds, so a formally empty shell has one too.", "Energies are from the Fermi level, and states are counted down to −12 eV, or −17 for Bi 6s and Bi 6p. A shell may have gaps between its marks, so its centre is a mean and needn't be a level. Weight in a distant band can pull a mark far out, and the centre too.", "Densities of states are of both spins, and are converged to about 5%, except beside narrow peaks and in dips. Those at the Fermi level are averaged over about 0.1 eV, so beside a steep edge they take in its tail.", "These states are calculated without spin–orbit coupling, which would split Au 5d and Bi 6p."], "caution": "Some of these results are doubtful; see the notes after them.", "structure": {"cell": {"a": 3.021, "b": 9.173, "c": 11.098}, "sites": [["Ag", "2a", 0, 0, 0], ["Ag", "8l", 0, 0.2757, 0.3682], ["Au", "4i", 0, 0, 0.2507], ["Bi", "2d", 0.5, 0, 0.5]], "relaxed_in": "r²SCAN", "starting_structure": "a calculated one from the Alexandria database"}, "values": {"filled_shells": {"Ag 4d": {"electrons_per_atom": 9.9, "centre_eV": -4.61, "lower_mark_eV": -6.0, "upper_mark_eV": -3.2}, "Au 5d": {"electrons_per_atom": 9.8, "centre_eV": -4.36, "lower_mark_eV": -6.0, "upper_mark_eV": -2.9}, "Bi 6s": {"electrons_per_atom": 1.9, "centre_eV": -10.95, "lower_mark_eV": -13.0, "upper_mark_eV": -3.7}, "Bi 6p": {"electrons_per_atom": 3.4, "centre_eV": -3.5, "lower_mark_eV": -7.3, "upper_mark_eV": -0.6}}, "states_at_the_fermi_level_per_eV_per_atom": 0.28, "mean_states_per_eV_per_atom_in_ranges_from_the_fermi_level": {"−1.5 to 0 eV": 0.28, "−0.3 to 0 eV": 0.33, "0 to 0.3 eV": 0.26, "0 to 1.5 eV": 0.27}, "shares_at_the_fermi_level_percent": {"Bi 6p": 22, "Ag 4d": 8, "Au 5d": 6, "Bi 6s": 2, "the rest": 62}, "states_at_the_fermi_level_per_eV_per_atom_of_its_element": {"Ag 4d": 0.037, "Au 5d": 0.071, "Bi 6s": 0.041, "Bi 6p": 0.5}}, "ground_state": {"method": "r²SCAN", "program": "our DFT code", "energy_above_hull_meV_per_atom": 105, "magnetic_order": "none"}, "notes_on_the_results": {"notes": ["Within 1.5 eV of the Fermi level the density of states, per eV and atom and averaged over about 0.1 eV, is highest (0.35) at −0.20 eV. Within 1.5 eV of the Fermi level it is lowest (0.25) at +1.15 eV.", "The rest of the states lies in shells that aren't named, such as most elements' outer s, or in no orbital, as between the atoms. At the Fermi level it is so large that the named shells are a poor description. Most metals' empty p shells aren't projected on, so their neighbours' counts and shares take in part of that weight."]}, "run_times": {"this_property": ["Our DFT code, r²SCAN single point with density of states (8 atoms, 12×12×12 k-mesh, 23×23×23 k-mesh for the density of states): 66 s on 16 vCPUs (AMD EPYC)."]}}